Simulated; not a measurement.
{"formula": "NaNpCl5", "space_group": "C2/c", "property": "refractive index and optical absorption", "method": {"name": "r²SCAN+rVV10 by independent particles, moved to HSE06's gap, without excitons, local fields, phonons or spin–orbit coupling", "program": "dft", "known_error": "We have no test on magnets, and in our tests on 54 other crystals with direct gaps over 1.2 eV, it missed the refractive index measured below the gap by 3% on average."}, "notes": ["Spin–orbit coupling, which is left out, splits a partly filled f shell, and may change the gap and this spectrum markedly.", "The onsets share the error of HSE06's gap. We have no test on such magnets, and in our tests on four magnetic dioxides of actinides HSE06 missed the measured gap by 0.3 eV on average.", "The remaining notes are on the crystal's structure and ground state.", "A partly filled 5f shell has several states in r²SCAN, and a calculation can end in one that is up to 0.1 eV per atom above the lowest, with another gap and another ranking of the magnetic orders.", "The ground state's moments on neptunium are the spins alone, without the orbital moments that spin–orbit coupling brings. The real moments on neptunium, and their order, may be quite different, or they may vanish.", "r²SCAN puts the filled 5f levels of neptunium too high and the empty ones too low, so the real gap may be much wider than r²SCAN's, as it was by 1.5 to 2 eV in our tests of three dioxides.", "r²SCAN+rVV10 can choose the wrong magnetic order, or give one to a crystal that really has none."], "caution": "Some of these results are doubtful; see the notes after them.", "structure": {"cell": {"a": 11.351, "b": 7.957, "c": 10.246, "beta": 115.62}, "sites": [["Na", "4e", 0, 0.4782, 0.25], ["Np", "4a", 0, 0, 0], ["Cl", "4e", 0, 0.1117, 0.25], ["Cl", "8f", 0.0751, 0.2986, 0.9756], ["Cl", "8f", 0.236, 0.0965, 0.6417]], "relaxed_in": "r²SCAN+rVV10", "starting_structure": "a calculated one from the Alexandria database"}, "values": {"refractive_index_at_long_wavelengths": 1.73, "electronic_permittivity": 2.98, "refractive_index_at_589_nm": 1.76, "refractive_index_at_589_nm_by_polarisation": {"at 6° from c": 1.71, "along b": 1.78, "nearly perpendicular to the bc plane": 1.79}, "birefringence_at_long_wavelengths": 0.078, "birefringence_at_589_nm": 0.085, "abbe_number": 28, "onset_of_direct_absorption_at_1_per_μm_eV": 3.5, "onset_above_band_gap_eV": 0.26, "onset_of_direct_absorption_at_10_per_μm_eV": 4.55, "direct_absorption_at_589_nm_per_μm": 0, "efficiency_of_an_ideal_solar_cell_0.5_μm_thick_by_direct_absorption_percent": 1.3}, "ground_state": {"method": "r²SCAN+rVV10", "program": "dft", "energy_above_hull_meV_per_atom": 53, "magnetic_order": "ferromagnetic", "kind_of_order_is_decided_in_this_method": false}, "notes_on_the_results": {"notes": ["Every transition is moved up by 1.75 eV, which makes the least direct gap 3.24 eV, as in HSE06. That is also its band gap.", "The transition across r²SCAN+rVV10's least direct gap, at Γ, is forbidden or nearly so: its Kane energy 2|p|²/m is under 0.01 eV. The first transition at that point whose mean Kane energy is 1 eV or more lies 2.83 eV higher.", "Some polarisation reaches 1 per μm at 3.47 eV, and at 3.58 eV all of them do, a spread of 0.11 eV. The first polarisation lies along b and the last nearly perpendicular to the bc plane, 90° apart.", "Up to 10 eV, the mean ε₂, smoothed by 0.1 eV, has 6 peaks, of which the lowest in energy and the most prominent are 0.31 at 3.7 eV, 0.94 at 4.6 eV, 2.9 at 7.0 eV and 2.8 at 8.8 eV.", "The shift exceeds the gap that it corrects, so the strength of the absorption near the edge is uncertain. Where that absorption is strong, the index is uncertain too, even at long wavelengths. In a magnet one shift for all transitions is crude, and those within an ion's own shell, which colour many such crystals, are missing. With Np, spin–orbit coupling could lower the edge by anything from almost nothing to about 1.2 eV, and no value from this spectrum is corrected for that. If p, d or f levels of Np form a band edge, spin–orbit coupling mixes them, which can brighten a weak or forbidden transition, though not one that parity forbids, and can shrink the spread between polarisations. r²SCAN+rVV10 misplaces the f levels of Np, so the transitions from or to them are unreliable.", "The remaining notes are on the crystal's structure and ground state.", "The magnetic order is undecided, since the lowest states are too close to rank with confidence.", "The gap depends on the order: in r²SCAN+rVV10 and on the same k-points, another state, with opposed spins and no net moment, has a gap that is 0.06 eV wider."]}, "run_times": {"this_property": ["HSE06 single point with band energies, 2 runs (14 atoms, 18 k-points, bands at 7 k-points, spin-polarised): 6.0 to 6.6 min each on 16 vCPUs (Intel Xeon).", "PBEsol+U single point, 2 runs (14 atoms, 9 k-points, spin-polarised): 13 s to 2.1 min each on 4 vCPUs (Intel Xeon).", "PBEsol+U search for the lowest filling of the orbitals (14 atoms, 9 k-points, spin-polarised, light settings): 3.0 min on 4 vCPUs (Intel Xeon).", "r²SCAN+rVV10 single point with independent-particle optics, 2 runs (14 atoms, 96 k-points, spin-polarised): 2.4 min (1 k-point for the optics, 47 empty bands) and 10 min (98 empty bands, k·p interpolation between the k-points) on 16 vCPUs (Intel Xeon).", "Together these used 7.0 vCPU-hours."]}}